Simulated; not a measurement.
{"title": "On β-ZrF₄(-111), one Zr atom takes 2 HCOO in exchange for the surface's halide", "sort": "ligand exchange", "process": "A model of a step in thermal atomic layer etching. Materials and reagents are varied systematically, so this pair needn't be a known or workable etch.", "surface": "β-ZrF₄(-111). The reacting atom is one of the top Zr atoms, chosen for its low coordination. It starts with 6 F as neighbours, of which 1 F is terminal.", "notation": "Each energy is that of its equation's right side less the left, so it's negative where energy is released. What isn't in square brackets is a gas.", "series": [{"series": "On fluorides and fluorinated surfaces, a metal atom takes 2 HCOO in exchange for the surface's halide", "what_changes": "the surface", "here": "β-ZrF₄(-111)"}, {"series": "On surfaces of ZrF₄, a metal atom takes 2 HCOO in exchange for the surface's halide", "what_changes": "the face or the site", "here": "β-ZrF₄(-111)"}, {"series": "On β-ZrF₄(-111), one Zr atom takes 2 of an anionic ligand in exchange for the surface's halide", "what_changes": "the ligand", "here": "HCOO"}, {"series": "On β-ZrF₄(-111), one Zr atom takes one HCOO after another", "what_changes": "their number", "here": 2}], "method": {"slab": "The slab was cut from the crystal, at r²SCAN+rVV10's lattice, as a stoichiometric and nonpolar one whose ending the learned potential PET-MAD chose. Both its sides were relaxed in r²SCAN+rVV10 before its lowest atoms were held. For this record DFT relaxed all but the 40 held atoms of the slab's 135 (Zr₂₇F₁₀₈), in a periodic cell of 12.59 by 15.35 Å at 112° (1.80 nm²) that is 30 Å high.", "dft": "Plane-wave PAW DFT in our DFT code, with a cutoff of 570 eV (around which the plane waves fade out), the Γ point alone, Gaussian smearing of 0.02 eV and a dipole correction. Each gas is one molecule in a box, at the same cutoff. Structures were converged on r²SCAN+rVV10's own forces, to 0.03 eV/Å unless a doubt says otherwise, by our optimiser, in which a learned potential only chooses the next point. Each energy is then a single point with a search for lower electronic states, magnetic ones included. The values in HSE06-D3(BJ), rev-vdW-DF2, RPBE and ωB97M-V are such single points on r²SCAN+rVV10's structures, and not those methods' own minima or saddles. RPBE has no dispersion term, so can put a state that dispersion binds, as it does a large adsorbed molecule, far too high.", "search": "Each changed surface was searched with the potential PET-MAD-S 1.6, learned from r²SCAN without spin, with D3(BJ) added, in 144 to 480 relaxations from random starts, short hot dynamics, ligands placed anew and hops of anions. Only forms in which every ligand is whole and bonded to the reacting atom, and no other metal atom has moved by over 1.6 Å, were counted. Those counts include a deeper search, from new starts and with more moves of anions, for the surface with 2 HCOO on its Zr atom and 2 F fewer and the surface without its Zr atom and 4 F. The vacancy was also searched without the limit on moves, which gained 0.1 eV at most. More starts were then made from these states' forms and their relatives' (with other ligands, or more or fewer, on this slab or a like one), and most were first relaxed and ranked with a second learned potential. Such a start led DFT to the given form of [the surface with 1 HCOO on its Zr atom and 1 F fewer] and [the surface with 2 HCOO on its Zr atom and 2 F fewer]. This record's counts and times leave out that ranking, and the starts that weren't kept. Molecules' shapes and spins were searched with the learned potential OrbMol-v2. DFT relaxed the lowest one or few of each, and its own lowest is given. A lower form may exist.", "crystal": "The bulk crystal is ZrF₄ in the space group C2/c, relaxed in r²SCAN+rVV10, with a 3×3×4 mesh of k-points."}, "known_errors": ["This sort missed our check against the temperatures at which chlorosilanes and TiCl₄ begin to etch fluoride powders, which tests only an order. Over 17 cases, the energy of an atom's whole removal from one flat face in r²SCAN+rVV10 put 28 of 38 like pairs (74%) in the measured order, where the mark was 75% and chance gives 50%. Those cases rest on seven slabs, and no other ligand or sort of surface was tested.", "A search with twice the effort and another seed led DFT to a form of one of the changed surfaces over 0.1 eV lower in 11 of 46 repeated cases (by up to 1.33 eV). Those repeats were made without any deeper search. On halides, slabs with 1.5 to 2.1 times the atoms changed 12 cases' energies by 0.076 eV on average (2.1% of their mean size), and by at most 0.22. VASP, on the same structures and where it found the same total moments, changed 26 cases' energies by 0.035 eV on average (1.3% of their mean size), and by at most 0.18. A finer k-mesh changed 24 cases' energies by 0.007 eV on average (0.2% of their mean size), and by at most 0.08.", "With two or more ligands on the atom, one search alone can miss a far lower form. ", "Molecules and crystals passed our check of the changes between like cases, against measured or tabulated enthalpies, which include the vibrations that these energies lack. r²SCAN+rVV10's mean errors, with their shares of the enthalpies' mean size, were 0.17 eV (5%) for 19 sublimations of halides, 0.10 eV (9%) for 13 gaseous dimers and adducts, 0.31 eV (33%) for 9 gas reactions that each exchange two to four F for Cl (half of it from InF₃ alone) and 0.33 eV (35%) for 4 reactions that form gaseous acetylacetonates. In the first two groups its values mostly lie above the enthalpies. On r²SCAN+rVV10's structures the four shares were 4, 8, 50 and 52% in HSE06-D3(BJ); 11, 10, 39 and 46% in rev-vdW-DF2; 43, 42, 41 and 53% in RPBE; 4, 5, 35 and 24% in ωB97M-V.", "Energies are electronic ones, extrapolated to no smearing, with no zero-point, thermal or entropy terms and no spin–orbit coupling. They hold for this slab and coverage, and the slab's size wasn't varied for this case.", "These are differences between minima. No barrier was calculated, nor any decomposition of the ligands, and each gas is the one written molecule, though some would condense or form larger ones."], "values": [{"quantity": "energy to take up the last ligand from its acid", "definition": "[the surface with 1 HCOO on its Zr atom and 1 F fewer] + HCOOH → [the surface with 2 HCOO on its Zr atom and 2 F fewer] + HF", "eV": {"r²SCAN+rVV10": -0.01, "HSE06-D3(BJ)": -0.06, "rev-vdW-DF2": 0.09, "RPBE": 0.47, "ωB97M-V": -0.02}, "agreement": "The 4 methods with dispersion disagree on the sign, and span 0.15 eV."}, {"quantity": "energy for the atom to leave with its ligands", "definition": "[the surface with 2 HCOO on its Zr atom and 2 F fewer] → [the surface without its Zr atom and 4 F] + ZrF₂(HCOO)₂", "eV": {"r²SCAN+rVV10": 3.14, "HSE06-D3(BJ)": 2.86, "rev-vdW-DF2": 2.34, "RPBE": 0.26, "ωB97M-V": 3.13}, "agreement": "The 4 methods with dispersion agree on the sign, and span 0.80 eV, or 25% of r²SCAN+rVV10's value. RPBE, without dispersion, has the same sign as r²SCAN+rVV10."}, {"quantity": "energy for the atom to leave as its plain halide", "definition": "[the starting surface] → [the surface without its Zr atom and 4 F] + ZrF₄", "eV": {"r²SCAN+rVV10": 2.75, "HSE06-D3(BJ)": 2.41, "rev-vdW-DF2": 2.02, "RPBE": 0.52, "ωB97M-V": 2.74}, "agreement": "The 4 methods with dispersion agree on the sign, and span 0.73 eV, or 27% of r²SCAN+rVV10's value. RPBE, without dispersion, has the same sign as r²SCAN+rVV10."}, {"quantity": "energy of the whole removal from this site", "definition": "[the starting surface] + 2 HCOOH → [the surface without its Zr atom and 4 F] + ZrF₂(HCOO)₂ + 2 HF", "eV": {"r²SCAN+rVV10": 3.13, "HSE06-D3(BJ)": 2.85, "rev-vdW-DF2": 2.55, "RPBE": 1.4, "ωB97M-V": 3.08}, "agreement": "The 4 methods with dispersion agree on the sign, and span 0.58 eV, or 19% of r²SCAN+rVV10's value. RPBE, without dispersion, has the same sign as r²SCAN+rVV10."}, {"quantity": "energy of the whole removal from the bulk crystal", "definition": "[one Zr atom's share of the bulk crystal] + 2 HCOOH → ZrF₂(HCOO)₂ + 2 HF", "eV": {"r²SCAN+rVV10": 2.97, "HSE06-D3(BJ)": 2.72, "rev-vdW-DF2": 2.42, "RPBE": 1.25, "ωB97M-V": 2.96}, "agreement": "The 4 methods with dispersion agree on the sign, and span 0.55 eV, or 19% of r²SCAN+rVV10's value. RPBE, without dispersion, has the same sign as r²SCAN+rVV10."}], "states": {"about": "All of these are r²SCAN+rVV10's, unless a key names another method. An atom's number is its place in the cell, and a bonded neighbour is any atom within about 1.3 times the sum of the covalent radii. A slab's gap and edges are those of the whole thin slab at its k-points, surface states and underside included, so they aren't the material's own. Where a molecule has no bound empty level, its LUMO is a state of its box. The dipole is the whole cell's, and is positive where its positive end is on top. Numbers differ from state to state. Positions are those of the reacting atom, its ligands and their bonded neighbours, or of the atoms around a vacancy, with the vacuum along +z.", "each": [{"state": "the starting surface", "formula": "Zr₂₇F₁₀₈", "bonded_neighbours_Å": {"Zr17": "F112 1.88, F49 1.99, F70 2.06, F61 2.09, F73 2.10, F77 2.11"}, "bonds_that_tie_it_to_the_surface_Å": {"Zr17": [1.99, 2.06, 2.09, 2.1, 2.11]}, "bader_charges_e": {"Zr17": 2.89}, "gap_eV": {"r²SCAN+rVV10": 5.53, "HSE06-D3(BJ)": 7.02}, "band_edges_from_the_vacuum_eV": {"r²SCAN+rVV10": {"highest_filled": -10.1, "lowest_empty": -4.57}, "HSE06-D3(BJ)": {"highest_filled": -11.23, "lowest_empty": -4.21}}, "dipole_e_Å": 0.5, "positions_Å": "Zr17 1.14 2.70 14.74; F49 -0.49 1.56 14.67; F61 -0.09 4.36 14.44; F70 2.49 1.14 14.52; F73 2.74 4.02 14.41; F77 0.91 2.79 12.64; F112 1.22 2.90 16.60"}, {"state": "the surface with 1 HCOO on its Zr atom and 1 F fewer", "formula": "Zr₂₇CHO₂F₁₀₇", "other_starts_relaxed_by_dft_lie_higher_by_eV": [0.06, 0.09, 0.1, 0.15], "bonded_neighbours_Å": {"Zr17": "F112 1.87, F49 2.07, F77 2.12, F70 2.13, F61 2.19, F73 2.19, O135 2.23"}, "bonds_that_tie_it_to_the_surface_Å": {"Zr17": [2.07, 2.12, 2.13, 2.19, 2.19]}, "ligands'_bonds_to_metal_atoms_Å": ["HCOO: O135–Zr17 2.23, O137–Zr20 2.08"], "rise_from_its_starting_place_Å": 0.11, "bader_charges_e": {"Zr17": 2.88, "O135": -1.22, "O137": -1.27, "sum over the ligands": -0.65}, "gap_eV": {"r²SCAN+rVV10": 4.97, "HSE06-D3(BJ)": 6.3}, "dipole_e_Å": 0.65}, {"state": "the surface with 2 HCOO on its Zr atom and 2 F fewer", "formula": "Zr₂₇C₂H₂O₄F₁₀₆", "other_starts_relaxed_by_dft_lie_higher_by_eV": [0.1, 0.13, 0.14, 0.22], "bonded_neighbours_Å": {"Zr17": "F49 1.90, F70 2.08, F77 2.10, F73 2.14, F61 2.15, O136 2.13, O138 2.20"}, "bonds_that_tie_it_to_the_surface_Å": {"Zr17": [2.08, 2.1, 2.14, 2.15]}, "ligands'_bonds_to_metal_atoms_Å": ["HCOO: O134–Zr14 2.19, O136–Zr17 2.13", "HCOO: O138–Zr17 2.20, O140–Zr10 2.10"], "rise_from_its_starting_place_Å": 0.1, "bader_charges_e": {"Zr17": 2.87, "O134": -1.24, "O136": -1.26, "O138": -1.25, "O140": -1.25, "sum over the ligands": -1.32}, "gap_eV": {"r²SCAN+rVV10": 4.55, "HSE06-D3(BJ)": 5.86}, "band_edges_from_the_vacuum_eV": {"r²SCAN+rVV10": {"highest_filled": -8.45, "lowest_empty": -3.9}, "HSE06-D3(BJ)": {"highest_filled": -9.38, "lowest_empty": -3.52}}, "dipole_e_Å": 1.32, "positions_Å": "Zr10 4.07 5.75 13.95; Zr14 4.01 0.09 13.66; Zr17 1.29 2.87 14.84; F49 -0.22 1.79 15.23; F61 -0.16 4.42 14.44; F70 2.27 1.22 14.05; F73 3.04 3.94 14.23; F77 0.86 2.85 12.79; O134 3.86 0.37 15.82; C135 3.18 1.02 16.65; O136 2.42 2.01 16.43; H137 3.28 0.72 17.70; O138 1.56 4.48 16.32; C139 2.34 5.41 16.61; O140 3.27 5.89 15.89; H141 2.21 5.88 17.59"}, {"state": "HCOOH", "formula": "CH₂O₂", "bonded_neighbours_Å": {"H1": "O2 0.97"}, "bader_charges_e": {"H1": 0.59, "O4": -1.21}}, {"state": "HF", "formula": "HF", "bonded_neighbours_Å": {"H1": "F2 0.92"}, "bader_charges_e": {"H1": 0.72, "F2": -0.72}}, {"state": "the surface without its Zr atom and 4 F", "formula": "Zr₂₆F₁₀₄", "other_starts_relaxed_by_dft_lie_higher_by_eV": [0.15, 0.15, 0.18, 0.33], "bonded_neighbours_Å": {"F58": "Zr11 1.89", "F73": "Zr9 2.07, Zr12 2.27", "F67": "Zr14 1.88", "F107": "Zr10 1.88", "Zr11": "F58 1.89, F71 2.02, F105 2.02, F70 2.05, F44 2.08, F59 2.09", "Zr10": "F107 1.88, F55 2.07, F75 2.08, F56 2.09, F57 2.11, F52 2.13, F110 2.28", "Zr5": "F113 1.87, F95 1.99, F102 2.05, F40 2.07, F38 2.07, F94 2.14", "Zr12": "8 F at 2.07 to 2.27"}, "gap_eV": {"r²SCAN+rVV10": 5.57, "HSE06-D3(BJ)": 7.06}, "dipole_e_Å": 0.59, "positions_Å": "Zr5 -2.68 0.66 13.76; Zr10 4.08 5.87 13.94; Zr11 -1.80 5.21 13.11; Zr12 3.36 3.15 10.77; F58 -1.34 3.99 14.48; F67 3.82 1.12 14.95; F73 1.38 3.25 11.87; F107 3.25 5.22 15.50"}, {"state": "ZrF₂(HCOO)₂", "formula": "ZrC₂H₂O₄F₂", "other_starts_relaxed_by_dft_lie_higher_by_eV": [0.06], "bonded_neighbours_Å": {"Zr1": "F2 1.90, F3 1.90, O10 2.16, O4 2.16, O8 2.28, O6 2.28, C9 2.56, C5 2.56"}, "bader_charges_e": {"Zr1": 2.75, "F2": -0.68, "F3": -0.68, "O4": -1.23, "O6": -1.24, "O8": -1.24, "O10": -1.23}, "homo_lumo_gap_eV": {"r²SCAN+rVV10": 5.54, "HSE06-D3(BJ)": 6.92}, "positions_Å": "Zr1 8.15 7.58 9.73; F2 6.45 7.47 10.56; F3 9.05 6.02 10.32; O4 9.32 8.98 10.88; C5 8.82 9.99 10.28; O6 7.96 9.83 9.39; H7 9.16 11.00 10.57; O8 9.55 7.83 7.95; C9 8.60 7.49 7.21; O10 7.47 7.19 7.73; H11 8.72 7.43 6.12"}, {"state": "ZrF₄", "formula": "ZrF₄", "bonded_neighbours_Å": {"Zr1": "F5 1.90, F3 1.90, F2 1.90, F4 1.90"}, "bader_charges_e": {"Zr1": 2.75, "F5": -0.69}}]}, "run_times": ["r²SCAN+rVV10 relaxation in our DFT code, with the learned potential PET-MAD choosing the steps, 21 runs (130 to 141 atoms): 48 to 412 s each on 16 vCPUs (AMD EPYC, AMD EPYC 9755, Intel Xeon, Intel Xeon 6975P-C).", "r²SCAN+rVV10 single point in our DFT code, with a search for lower electronic states, 21 runs (130 to 141 atoms): 89 to 430 s each on 16 vCPUs (AMD EPYC, AMD EPYC 9755, Intel Xeon, Intel Xeon 6975P-C).", "search for low forms with the learned potential PET-MAD and D3(BJ), 7 runs (130 to 141 atoms): 2,053 to 4,551 s each on 16 vCPUs (AMD EPYC, Intel Xeon).", "search for low forms with the learned potential PET-MAD and D3(BJ) (135 atoms): 2,997 s on 32 vCPUs (AMD EPYC).", "rev-vdW-DF2 single point in our DFT code, with a search for lower electronic states, 5 runs (130 to 141 atoms): 48 to 189 s each on 16 vCPUs (AMD EPYC, AMD EPYC 9755).", "RPBE single point in our DFT code, with a search for lower electronic states, 5 runs (130 to 141 atoms): 39 to 103 s each on 16 vCPUs (AMD EPYC, AMD EPYC 9755).", "HSE06-D3(BJ) single point in our DFT code, with a search for lower electronic states, 3 runs (130 to 135 atoms): 20 to 23 s each on one H200.", "ωB97M-V single point in our DFT code, with a search for lower electronic states, 3 runs (135 to 141 atoms): 58 to 85 s each on one H100.", "HSE06-D3(BJ) single point in our DFT code, with a search for lower electronic states, 2 runs (138 to 141 atoms): 23 to 26 s each on one H100.", "search for a molecule's low forms with the learned potential OrbMol-v2, 4 runs (2 to 11 atoms): 11 to 34 s each on 8 vCPUs (AMD EPYC, Intel Xeon).", "r²SCAN+rVV10 relaxation of a molecule in our DFT code, with the learned potential OrbMol-v2 choosing the steps, 5 runs (2 to 11 atoms): 12 to 57 s each on 16 vCPUs (AMD EPYC, Intel Xeon).", "r²SCAN+rVV10 single point of a molecule in our DFT code, with a search for lower electronic states, 5 runs (2 to 11 atoms): 32 to 158 s each on 8 vCPUs (AMD EPYC, Intel Xeon).", "rev-vdW-DF2 single point of a molecule in our DFT code, with a search for lower electronic states, 4 runs (2 to 11 atoms): 18 to 64 s each on 8 vCPUs (AMD EPYC, Intel Xeon).", "RPBE single point of a molecule in our DFT code, with a search for lower electronic states, 4 runs (2 to 11 atoms): 9 to 33 s each on 8 vCPUs (AMD EPYC, Intel Xeon).", "HSE06-D3(BJ) single point of a molecule in our DFT code, with a search for lower electronic states, 2 runs (2 to 5 atoms): 19 to 28 s each on 8 vCPUs (AMD EPYC).", "ωB97M-V single point of a molecule in our DFT code, with a search for lower electronic states, 2 runs (2 to 5 atoms): 66 to 72 s each on 8 vCPUs (AMD EPYC).", "ωB97M-V single point in our DFT code, with a search for lower electronic states, 2 runs (130 atoms): 57 to 63 s each on one H200.", "HSE06-D3(BJ) single point of a molecule in our DFT code, with a search for lower electronic states (11 atoms): 47 s on 16 vCPUs (Intel Xeon).", "ωB97M-V single point of a molecule in our DFT code, with a search for lower electronic states (11 atoms): 257 s on 16 vCPUs (Intel Xeon).", "HSE06-D3(BJ) single point of a molecule in our DFT code, with a search for lower electronic states (5 atoms): 12 s on one H200.", "ωB97M-V single point of a molecule in our DFT code, with a search for lower electronic states (5 atoms): 14 s on one H200.", "r²SCAN+rVV10 single point of the bulk crystal in our DFT code, with a search for lower electronic states (30 atoms): 18 s on 16 vCPUs (AMD EPYC).", "rev-vdW-DF2 single point of the bulk crystal in our DFT code, with a search for lower electronic states (30 atoms): 11 s on 16 vCPUs (AMD EPYC).", "RPBE single point of the bulk crystal in our DFT code, with a search for lower electronic states (30 atoms): 10 s on 16 vCPUs (AMD EPYC).", "HSE06-D3(BJ) single point of the bulk crystal in our DFT code, with a search for lower electronic states (30 atoms): 23 s on one H200.", "ωB97M-V single point of the bulk crystal in our DFT code, with a search for lower electronic states (30 atoms): 36 s on one H200."]}